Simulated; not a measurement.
{"formula": "Ti3Ni4P4", "space_group": "Pm", "property": "optical response and colour of a metal", "method": {"name": "r²SCAN", "program": "dft", "known_error": "In our tests on 21 metals, its reflectance near 633 nm missed the measured one by 4 percentage points in the median, but by 19 to 28 in copper, TiN and AuAl₂, and in an earlier test by 38 in VN."}, "notes": ["The spectrum is that of independent particles, without local fields or spin–orbit coupling. The free electrons' damping isn't calculated, but taken as 0.1 eV. The transitions between bands are smeared by 0.1 eV, and their lifetimes, which would smooth peaks and dips, are left out.", "A reflectance is a flat surface's at normal incidence, and the colour is that of its mirror reflection in daylight. They and ε are means over polarisations. The film is free-standing and has that mean ε, and the sunlight is AM1.5G. The sphere is far smaller than the wavelength, and a value for a range is a mean over photon energy."], "caution": "Some of these results are doubtful; see the notes after them.", "structure": {"cell": {"a": 5.988, "b": 3.542, "c": 6.785, "beta": 90.17}, "sites": [["Ti", "1a", 0, 0, 0], ["Ti", "1a", 0.4955, 0, 0.85], ["Ti", "1b", 0.5505, 0.5, 0.4887], ["Ni", "1a", 0.3922, 0, 0.2319], ["Ni", "1a", 0.8859, 0, 0.6092], ["Ni", "1b", 0.1685, 0.5, 0.7271], ["Ni", "1b", 0.6647, 0.5, 0.1121], ["P", "1a", 0.2579, 0, 0.5403], ["P", "1a", 0.7781, 0, 0.2955], ["P", "1b", 0.2845, 0.5, 0.0544], ["P", "1b", 0.7908, 0.5, 0.7966]], "relaxed_in": "r²SCAN", "starting_structure": "a calculated one from the Open Quantum Materials Database"}, "values": {"unscreened_plasma_energy_of_free_electrons_eV": null, "polarisation_of_plasmon_and_onset": "none, as they are those of the mean ε", "lowest_plasmon_eV": null, "interband_onset_eV": null, "reflectance_percent": {"450 nm": 50, "550 nm": 50, "633 nm": 52, "650 nm": 51}, "permittivity_at_633_nm": {"ε1": 5.3, "ε2": 22}, "interband_ε2": {"0.5 eV": 33, "0.75 eV": 44, "1 eV": 36, "1.25 eV": 29, "1.5 eV": 28, "2 eV": 22, "3 eV": 14, "5 eV": 8.5}, "colour_CIELAB": {"L*": 76, "a*": 1, "b*": 1, "C*": 1}, "sunlight_absorbed_by_an_opaque_piece_percent": 46, "daylight_through_a_10_nm_film_percent": 22, "width_of_hyperbolic_range_eV": 0.0, "absorption_of_a_small_sphere_in_water_um2_per_um3": {"400 to 700 nm": 13, "700 to 1350 nm": 4.3}, "mean_interband_ε2_from_800_to_2500_nm": 35}, "ground_state": {"method": "r²SCAN", "program": "dft", "energy_above_hull_meV_per_atom": 0, "magnetic_order": "none"}, "notes_on_the_results": {"notes": ["In this method it is a semimetal, whose few free carriers depend on how the Fermi level is smeared. Their plasma energy comes out about 1.2 eV (1.4 at 31° from a, 1.2 along b and 1.1 at 31° from c), which is too rough to count as a value, and the plasmon gets none either.", "Up to 8 eV, the mean ε₂ of the transitions between bands has a local peak of 46 at 0.8 eV. It is already over 1 at 0.3 eV, the lowest energy that is looked at, so no onset is given.", "At 633 nm, by axis, ε is 4.6 + 23i at 29° from a, 5.0 + 21i along b and 6.3 + 22i at 29° from c. Depending on the polarisation, the reflectance runs from 47 to 57%, a contrast of 10 points.", "The absorption of a small sphere of it in water has no strong, clear peak between 0.5 and 5 eV, but rises to 50 μm² per μm³ by 5 eV. The sphere's plasmon needs ε₁ near −3.5 and a small ε₂.", "From 5.48 eV to 7.96 eV, ε₁ is negative for one polarisation and positive for another, and that is the widest of several such stretches. But to count as hyperbolic it has to be larger in size than ε₂ in both, and no such range is 0.05 eV wide. Within that stretch it comes nearest at 6.08 eV, where ε is −0.95 + 7.8i at 10° from c and 0.94 + 6.4i along b."]}, "run_times": {"this_property": ["r²SCAN single point with independent-particle optics (11 atoms, 420 k-points, 210-point k-mesh for the optics, 146 bands, k·p interpolation between the k-points): 57 s on 16 vCPUs (AMD EPYC)."]}}